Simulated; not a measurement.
{"formula": "La2AgAuSi2", "space_group": "P-6m2", "property": "electric field gradients and quadrupole couplings", "method": {"name": "r²SCAN", "program": "dft", "known_error": "These runs use's own PAW data, which differ from the ground state's."}, "notes": ["The gradients are for atoms at rest. Vzz is the tensor's principal value of largest size. A coupling is the size of eQVzz/h, for the isotope's tabulated quadrupole moment Q (Stone, IAEA, INDC(NDS)-0833, 2021). A site's number counts its element's sites in the structure's order.", "Spin–orbit coupling is left out, which can move the gradients at and beside Au. In our tests it moved some heavy elements' by next to nothing, and Bi's in Bi₂Se₃ by over half."], "caution": "Some of these results are doubtful; see the notes after them.", "structure": {"cell": {"a": 4.417, "c": 8.357}, "sites": [["La", "2g", 0, 0, 0.2508], ["Ag", "1c", "1/3", "2/3", 0], ["Au", "1f", "2/3", "1/3", 0.5], ["Si", "1d", "1/3", "2/3", 0.5], ["Si", "1e", "2/3", "1/3", 0]], "relaxed_in": "r²SCAN", "starting_structure": "a calculated one from the Open Quantum Materials Database"}, "values": {"sites": {"La": {"Vzz_1e21_V_per_m2": -2.07, "asymmetry": 0.0, "isotope": "139La", "quadrupole_coupling_size_MHz": 10.3, "highest_NQR_line_MHz": 2.21}, "Ag": {"Vzz_1e21_V_per_m2": 20.9, "asymmetry": 0.0}, "Au": {"Vzz_1e21_V_per_m2": 48.4, "asymmetry": 0.0, "Vzz_axis": "along c", "isotope": "197Au", "quadrupole_coupling_size_MHz": 640, "highest_NQR_line_MHz": 320}, "Si1": {"Vzz_1e21_V_per_m2": -2.46, "asymmetry": 0.0}, "Si2": {"Vzz_1e21_V_per_m2": -1.34, "asymmetry": 0.0}}}, "ground_state": {"method": "r²SCAN", "program": "dft", "energy_above_hull_meV_per_atom": 4, "magnetic_order": "none"}, "notes_on_the_results": {"notes": ["By Löwdin's projections in the DFT code, Au's d orbitals hold 9.54 electrons, and dxy + dx²−y² − (dxz + dyz)/2 − dz² is −0.07, with z along the axis of Vzz. These counts move charge from anions to cations, so they compare only between sites with like neighbours, and to about 0.03 electron. A positive imbalance makes Vzz more positive, but uneven p orbitals, which aren't counted, often outweigh it.", "The gradient at Au is less sure than the known error says. Those of linear gold(I) were 11 to 38% too small, and those of square-planar gold(III) up to 1.9 mm/s off, most of all where the measured one is near zero.", "At La, Ag, Si1 and Si2, a coarser mesh of k-points may change the gradient by up to a quarter, or by 0.04 × 10²¹ V/m² where it is small.", "The remaining notes are on the crystal's structure and ground state.", "The crystal's relaxation began in space group P3m1 with 6 atoms in the primitive cell, and ended within 0.03 Å of the higher symmetry of space group P-6m2."]}, "run_times": {"this_property": ["r²SCAN single point with electric field gradients (6 atoms, 3,630 k-points): 97 s on 4 vCPUs (Intel Xeon).", "r²SCAN single point with electric field gradients on a coarser k-mesh as a check (6 atoms, 1,800 k-points): 36 s on 4 vCPUs (Intel Xeon).", "r²SCAN single point (6 atoms, 726 k-points): 25 s on 4 vCPUs (AMD EPYC).", "Together these used 11 vCPU-minutes."]}}